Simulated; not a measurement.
{"formula": "Li2Pt(IO3)6", "space_group": "P3", "property": "point defect", "of": {"defect": "O vacancy", "site": ["O", "3d", 0.2189, 0.1233, 0.2195]}, "method": {"name": "r²SCAN supercell at one k-point, searched from several starting structures in PBEsol, corrected for its size, and set against HSE06's band edges", "program": "VASP 6.6.1, with our DFT code for the band edges and the permittivity, and pydefect 0.10.1 for the correction", "known_error": "Seven anion vacancies' levels were 0.6 eV from measured ones on average; formation energies were 0.5 eV off for Schottky and Frenkel pairs, nearly all in halides, and a like calculation of neutral oxygen vacancies was 0.8 eV off."}, "notes": ["The remaining notes are on the crystal's structure and ground state.", "In our tests on compounds of Rh, Ir, Pd, Pt or Au with oxygen or a halogen, the gap in r²SCAN was typically 30 to 50% narrower than HSE06's, which may itself be too wide."], "caution": "Some of these results are doubtful; see the notes after them.", "values": {"host_band_gap_eV": 3.54, "stable_charges": [2, 1, 0], "further_charges_may_be_stable": true, "transition_levels": [{"charges": "+2/+1", "above_valence_band_eV": 1.4, "below_conduction_band_eV": 2.14}, {"charges": "+1/0", "above_valence_band_eV": 1.42, "below_conduction_band_eV": 2.11}], "formation_energy_with_fermi_level_at_valence_band_top_eV": {"+2": -1.36, "+1": 0.04, "0": 1.46}, "formation_energy_with_fermi_level_in_mid_gap_eV": 1.46, "growth_for_these_energies": {"chemical_potentials_from_elements_at_0_K_eV": {"O": 0.0}, "in_equilibrium_with": ["solid PtO₂ from the Materials Project", "solid LiIO₃ from the Materials Project"]}, "unpaired_electrons": {"+2": 0, "+1": 1, "0": 0}, "capture_of_a_carrier": {"charge_before": 1, "captures": "electron", "zero_phonon_line_eV": 2.11, "relaxation_energy_eV": 0.7, "mean_phonon_energy_meV": 51, "huang_rhys_factor": null, "classical_barrier_to_nonradiative_capture_eV": 0.72, "emission_peak_if_radiative_eV": 1.42, "emission_width_at_300_K_eV": 0.51}}, "structure": {"cell": {"a": 9.285, "c": 5.289}, "sites": [["Li", "1a", 0, 0, 0], ["Li", "1b", "1/3", "2/3", 0.4549], ["Pt", "1c", "2/3", "1/3", 0.553], ["I", "3d", 0.0072, 0.3612, 0.9132], ["I", "3d", 0.3048, 0.3024, 0.4236], ["O", "3d", 0.057, 0.2149, 0.7768], ["O", "3d", 0.1135, 0.5337, 0.6994], ["O", "3d", 0.1717, 0.7229, 0.2343], ["O", "3d", 0.2189, 0.1233, 0.2195], ["O", "3d", 0.463, 0.2088, 0.7655], ["O", "3d", 0.5294, 0.3875, 0.3231]], "relaxed_in": "r²SCAN", "starting_structure": "a guess, made by putting other elements into another crystal's structure, and relaxing or resizing it with learned potentials"}, "ground_state": {"method": "r²SCAN", "program": "our DFT code", "energy_above_hull_meV_per_atom": 0, "magnetic_order": "none"}, "notes_on_the_results": {"notes": ["Charges from +2 to −2 were calculated, in a supercell of 81 atoms whose images lie 10.7 Å apart. There, at one mean-value k-point, away from Γ, VASP relaxed 16 defect structures with PBEsol, and then, with r²SCAN, the best at each charge that the defect held. A relaxation stops, often at its first step in the second functional, once it is predicted to gain under 4 meV more in the first or 8 meV in the second, and that gain is counted. One that runs out of steps may have up to 50 meV left. The size correction (after Kumagai and Oba) uses a static permittivity of 7.0 to 9.1 by axis. Of three sites it is on the one that is lowest at a charge of +2, by 0.63 and 1.84 eV in PBEsol. Its other charges were started only there, and on another site its levels may differ. Of the six sites that O has, only three were calculated.", "Aligned by the mean electrostatic potential, HSE06's valence-band top lies 0.78 eV below r²SCAN's, and its conduction-band bottom 0.40 eV above r²SCAN's, whose gap is 2.35 eV with the supercell's settings. These values leave out spin–orbit coupling, which narrows the ground state's gap by 0.04 eV. Unless it is said below, a deep level stays put while those edges move, so its depth changes by that edge's shift.", "At a charge of +2, its nearest I (at first 1.80 Å away) moves about 0.7 Å outwards, and its nearest Li (at first 2.11 Å away) moves about 0.25 Å outwards. At a charge of +1, with one unpaired electron and 62% of the atoms' spin on one I and one O, its nearest I (at first 1.80 Å away) moves about 0.15 Å outwards, and its nearest Li (at first 2.11 Å away) moves about 0.2 Å outwards. At a charge of 0, its nearest I (at first 1.80 Å away) moves about 0.05 Å inwards, and its nearest Li (at first 2.11 Å away) moves about 0.1 Å outwards. At a charge of −2, one O atom nearby moves 1.1 Å, and then has 2 I at 1.87 to 2.20 Å, while one other O atom moves 0.6 Å.", "By these energies the crystal can't form from I₂ and O₂ at 1000 K and 1 bar (−1.06 eV for I and −1.10 eV for O), so the growth that needs the least of those gases is taken, whether or not it is the best.", "At a charge of +1 the defect can capture an electron from the conduction-band bottom, which frees 2.11 eV. The atoms then move, by 4.6 amu^½ Å in mass-weighted distance, and give 0.70 eV to phonons, so the emission peaks at 1.42 eV. Of that relaxation, 0.20 eV is the correction for the cell's size, mostly for the ions' polarisation beyond it. The motion and its forces are only those within the cell. By the forces that set off that motion, the phonons' mean energy is 51 meV, and so the Huang–Rhys factor is 14. That makes the band 0.44 eV wide at half its height in the cold, and 0.51 eV at 300 K. The two states' parabolas cross 0.72 eV up, which is the classical barrier to capture without light. Any error in HSE06's gap passes into these energies. Stiff modes rule the phonons' mean energy, and far softer ones the atoms' motion, so that Huang–Rhys factor can't be trusted. The electron is taken from its band's edge, though by this method it first traps itself in this crystal, by 0.83 eV, which would lower the zero-phonon line by as much. In our tests in GaN, this method's emission peaks were 0.15 to 0.9 eV too low.", "At a charge of −2, but for the move of the conduction-band bottom to HSE06's, electrons are bound hardly more deeply than in the perfect crystal, if at all, and may lie on the host. So that charge isn't counted. Whether a charge more negative than 0 is stable isn't known, since that turns on an energy that this method can't give.", "These numbers aren't settled, and are only for information. With the Fermi level at the valence-band top, the formation energy came out at 4.49 eV at a charge of −1 and 6.93 eV at −2. Counted from the valence-band top, the runs put the level (0/−2) at 2.74 eV.", "With the Fermi level less than 0.68 eV above the valence-band top its energy is below zero, so it would form until it had pushed the Fermi level back.", "The charge +1 is stable by only 0.01 eV, which is within this method's error, so it may not be stable at all. Only the nearest neighbours are listed, so longer bonds may be left out. In such a compound of Pt, HSE06's gap may be too wide as well as too narrow, and the levels' depths err with it. The edges' error also passes into the formation energies of charged states, and of those with a shallow or localised carrier."]}, "run_times": {"this_property": ["Our DFT code, r²SCAN single point (27 atoms, 36 k-points): 47 s on 4 vCPUs (Intel Xeon).", "Our DFT code, HSE06 single point with band energies (27 atoms, 36 k-points, bands at 4 k-points): 3.2 min on 16 vCPUs (AMD EPYC).", "Our DFT code, r²SCAN single point with band energies (27 atoms, 48 k-points, bands at 4 k-points): 47 s on 4 vCPUs (Intel Xeon).", "Our DFT code, r²SCAN DFPT Γ-point phonons, permittivity and Born charges with their ground state (27 atoms, 36 k-points, further k-points of its own for the field's response): 3.4 min on 16 vCPUs (Intel Xeon).", "pydefect, finite-size charge corrections, 17 runs: 2 to 3 s each on 4 vCPUs, summing to 37 s.", "Its runs, timed or not, include those on the perfect crystal, and any on an element, but not those behind its hull of competing phases."]}}